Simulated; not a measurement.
{"formula": "ScHf6N", "space_group": "C2/c", "property": "plasma frequency and Fermi velocity", "method": {"name": "r²SCAN", "program": "The DFT code and BoltzTraP2 26.3.1", "known_error": "In our tests on 28 metals, its plasma frequencies missed the measured ones by 13% in the median and were mostly too high, most of all in the magnets Fe and FeSn, at 1.7 and 2.6 times the measured."}, "notes": ["BoltzTraP2 interpolated the bands from 3682 irreducible k-points. The sums over the Fermi surface are at 300 K, without spin–orbit coupling. The plasma frequency is Drude's, unscreened. All electrons are taken to have one mean free path λ, which isn't calculated. Correlations that make electrons heavier are left out."], "structure": {"cell": {"a": 10.715, "b": 5.565, "c": 10.983, "beta": 100.19}, "sites": [["Sc", "4e", 0, 0.0852, 0.25], ["Hf", "8f", 0.0733, 0.4173, 0.8961], ["Hf", "8f", 0.1426, 0.0769, 0.5376], ["Hf", "8f", 0.2135, 0.4168, 0.1745], ["N", "4c", 0.25, 0.25, 0]], "relaxed_in": "r²SCAN", "starting_structure": "a calculated one from the Alexandria database"}, "values": {"plasma_frequency_eV": 2.06, "rms_fermi_velocity_1e5_m_per_s": 2.18, "resistivity_times_mean_free_path_1e-16_ohm_m2": 27.8, "lowest_plasma_frequency_eV": 1.64, "highest_plasma_frequency_eV": 2.53, "resistivity_times_mean_free_path_along_best_axis_1e-16_ohm_m2": 20.5, "resistivity_times_mean_free_path_along_worst_axis_1e-16_ohm_m2": 37.7}, "ground_state": {"method": "r²SCAN", "program": "dft", "energy_above_hull_meV_per_atom": 35, "magnetic_order": "none"}, "notes_on_the_results": {"notes": ["The plasma frequency is 2.53 eV at 2° from a, 1.92 at 2° from the normal to the ab plane and 1.64 along b, with a root mean square of 2.06. On their own k-mesh, these sums have 0.69 states per eV and atom at the Fermi level.", "The resistivity times λ is 20.5 × 10⁻¹⁶ Ω m² along a, 30.7 normal to the ab plane and 37.7 along b, with a harmonic mean of 27.8."]}, "run_times": {"this_property": ["r²SCAN single point with band energies, 11 runs (16 atoms, 147 k-points): from 25 s (bands at 82 k-points) to 3.1 min (bands at 320 k-points) on 16 vCPUs, summing to 19 min.", "BoltzTraP2, band interpolation and Boltzmann transport, 4 runs (16 atoms, 9 bands): from 7 s (181 irreducible k-points) to 10 s (1,352 irreducible k-points) on 4 vCPUs (AMD EPYC), summing to 32 s.", "BoltzTraP2, band interpolation and Boltzmann transport (16 atoms, 9 bands, 3,682 irreducible k-points): 48 s on 32 vCPUs (AMD EPYC).", "Together these used 5.5 vCPU-hours."]}}